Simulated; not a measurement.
{"formula": "SrCoIrAs2", "space_group": "I-4m2", "property": "relaxed structure and formation energy", "method": {"name": "r²SCAN", "program": "dft", "known_error": "On magnetic metals in our tests, it missed measured formation enthalpies by 0.08 eV per atom and volumes by 2% on average. Its competing phases and elements may have used any of our builds. Put on one zero, their energies agreed within 0.13 meV per atom in nine of ten, but about one magnetic run in fifty ended in another state."}, "notes": ["A learned potential took the relaxation's first steps, and DFT finished it. No distortion of lower symmetry was looked for, except any that an order of spins or orbitals brings, so the crystal may be unstable against one.", "The values with spin–orbit coupling rest on a further run, with no atom moved and the spins started along c. All the others leave it out.", "The hull is built from a list of measured and predicted phases of these elements, in the same method. Most of those were relaxed by a learned potential and then loosely by DFT, which in a few left the potential's cell as it was.", "In our tests the cohesive energies of 22 transition metals missed by 0.4 eV per atom on average, and a compound carries its elements' errors in proportion.", "The states at the Fermi level are averaged over about 0.1 eV.", "Our list of phases has no other structure of this formula, so none was compared.", "r²SCAN puts the magnetic metals Cr, Fe and Co too low in energy beside many of their compounds, so one that has been made can seem unstable, most of all where that element is among its competing phases. In our tests, the formation energies of CoSb, Co₂P, Zr₂Co, HfCo₂, FeGe, FeSi and Cr₃Si lay about 0.1 to 0.2 eV per atom above measured ones, but those of Pt's alloys with Cr or Fe (CrPt₃, FePt, FePt₃ and Fe₃Pt) lay about as far below.", "r²SCAN can give a metal moments that are too large, or that the real one lacks, and can choose the wrong order."], "structure": {"cell": {"a": 4.084, "c": 11.694}, "sites": [["Sr", "2a", 0, 0, 0], ["Co", "2c", 0, 0.5, 0.25], ["Ir", "2d", 0, 0.5, 0.75], ["As", "4e", 0, 0, 0.3584]], "relaxed_in": "r²SCAN", "before_relaxation": {"source": "a calculated one from the Alexandria database", "space_group": "I-4m2", "cell": {"a": 3.973, "c": 12.35}, "sites": [["Sr", "2a", 0, 0, 0], ["Co", "2c", 0, 0.5, 0.25], ["Ir", "2d", 0, 0.5, 0.75], ["As", "4e", 0, 0, 0.3624]]}}, "values": {"formation_energy_eV_per_atom": -0.647, "energy_above_hull_meV_per_atom": 50, "cohesive_energy_eV_per_atom": 4.52, "band_gap_eV": 0.0, "states_at_fermi_level_per_eV_per_atom": 0.43, "unenhanced_sommerfeld_coefficient_mJ_per_K2_per_mol_of_atoms": 1.02, "density_g_per_cm3": 8.32, "volume_Å3_per_atom": 19.51, "magnetic_order": "antiferromagnetic", "kind_of_order_is_decided_in_this_method": true, "net_moment_μB_per_formula_unit": 0.0, "formation_energy_with_spin_orbit_eV_per_atom": -0.64, "band_gap_with_spin_orbit_eV": 0.0, "states_at_fermi_level_with_spin_orbit_per_eV_per_atom": 0.45, "dimensions_of_bonding": 3, "is_polar": false, "nearest_neighbours_Å": {"Co–As": 2.4, "Ir–As": 2.4, "Sr–As": 3.33}, "neighbours": {"Sr": "8 As at 3.33 Å [SrAs₈ cube]", "Co": "4 As at 2.40 Å and 4 Ir at 2.89 Å [CoAs₄ tetrahedron, angles 106 to 116°]", "Ir": "4 As at 2.40 Å and 4 Co at 2.89 Å [IrAs₄ tetrahedron, angles 106 to 116°]", "As": "2 Co at 2.40 Å, 2 Ir at 2.40 Å and 4 Sr at 3.33 Å"}, "shortest_distances_of_other_pairs_Å": {"Sr–Co": 3.57, "Sr–Ir": 3.57}, "lowest_mixture_of_other_formulas": [{"formula": "SrIr2As2", "space_group": "P3_221", "share_of_atoms": 0.333, "formation_energy_eV_per_atom": -0.725, "structure_is_by_analogy": true}, {"formula": "SrAs", "space_group": "P-62m", "share_of_atoms": 0.267, "formation_energy_eV_per_atom": -1.291, "structure_is_from": "the Materials Project"}, {"formula": "IrAs2", "space_group": "P2_1/c", "share_of_atoms": 0.2, "formation_energy_eV_per_atom": -0.555, "structure_is_from": "the Materials Project"}, {"formula": "Co", "share_of_atoms": 0.2}], "energy_above_that_mixture_meV_per_atom": 50}, "notes_on_the_results": {"notes": ["Through its 8 As, Sr shares faces with 4 Sr, edges with 4 Sr, 4 Co and 4 Ir, and corners with 8 Co and 8 Ir. Through its 4 As, Co shares edges with 4 Sr and 4 Ir, and corners with 8 Sr and 4 Co (Co–As–Co 116°). Through its 4 As, Ir shares edges with 4 Sr and 4 Co, and corners with 8 Sr and 4 Ir (Ir–As–Ir 116°).", "The formation energy is relative to fcc Sr (ferromagnetic in r²SCAN, unlike the real metal; the moments lower that metal by about 8 meV per Sr atom), ferromagnetic fcc Co (lower in r²SCAN than its usual form), fcc Ir and black As (not its usual form)."]}, "run_times": {"relaxation_and_ground_state": ["The learned potential PET-OMat, first guess at the structure, which DFT may not use (5 atoms): 7 s on 4 vCPUs (AMD EPYC).", "r²SCAN single point, 8 runs: from 10 s (5 atoms, 400 k-points, light settings) to 33 s (10 atoms, 200 k-points, spin-polarised, light settings) on 4 vCPUs (AMD EPYC), summing to 2.9 min.", "r²SCAN single point, 2 runs (10 atoms, spin-polarised): 19 s (288 k-points, light settings) and 28 s (560 k-points) on 16 vCPUs (AMD EPYC).", "r²SCAN relaxation, 2 runs (5 atoms, 400 k-points, spin-polarised): 32 s (5 steps) and 46 s (7 steps) on 4 vCPUs (AMD EPYC).", "r²SCAN relaxation (10 atoms, 200 k-points, spin-polarised, 5 steps): 18 s on 16 vCPUs (AMD EPYC).", "r²SCAN single point with band energies (10 atoms, 560 k-points, bands at 207 k-points, spin-polarised): 44 s on 16 vCPUs (AMD EPYC).", "r²SCAN single point with density of states (10 atoms, 90 k-points, 720-point k-mesh for the density of states, spin-polarised): 22 s on 16 vCPUs (AMD EPYC).", "r²SCAN+SOC single point with density of states (10 atoms, 90 k-points, 720-point k-mesh for the density of states): 47 s on 16 vCPUs (AMD EPYC).", "Together these used 65 vCPU-minutes."]}}